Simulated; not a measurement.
{"formula": "MgZn4O5", "space_group": "P3m1", "property": "doping limits", "method": {"name": "r²SCAN supercells of the charged native defects, at one k-point, corrected for their size, and set against HSE06's band edges", "program": "VASP 6.6.1, with our DFT code for the band edges and the permittivity, and pydefect 0.10.1 for the correction", "known_error": "Where two crystals' limits differed by 0.75 eV or more, the one with the lower value had reached the higher measured carrier density in 26 of 26 p-type pairs, mostly against three oxides, and 36 of 47 n-type ones, and in wide gaps the limits can be too hopeful by 0.7 eV or more."}, "notes": ["The limits are from vacancies of Mg, Zn and O; interstitial Mg, Zn and O; the antisites O on Mg, O on Zn, Mg on O and Zn on O. Of the sites of Zn and O, only three each were calculated. Net charges are in brackets, with any spin. With its electrons paired, each is taken at its usual charges, or, if it has none, at growing charges of both signs, up to one that is too great for it, and beyond 4 only as far as its ions' full charges lead. Unpaired electrons are tried where one of those states has a level for them. A listed state needn't be the defect's stable one anywhere in the gap, and at a high charge may include carriers that the host traps beside it. The supercell has 180 atoms, and its images lie 9.7 Å apart. There, at one mean-value k-point, away from Γ, VASP relaxed 95 defect structures with PBEsol, and then, with r²SCAN, each defect's best at each charge that it held. A relaxation stops, often at its first step in the second functional, once it is predicted to gain under 4 meV more in the first or 8 meV in the second, and that gain is counted. One that runs out of steps may have up to 50 meV left. The size correction (after Kumagai and Oba) uses a static permittivity of 8.1 to 8.7 by axis.", "A limit is the Fermi level at which the first of these native defects costs nothing, and says nothing of whether a dopant dissolves or is shallow.", "The remaining notes are on the crystal's structure and ground state.", "The gap of an oxide of Zn, Cd, In or tetravalent Sn in r²SCAN is often half the real one."], "caution": "Some of these results are doubtful; see the notes after them.", "structure": {"cell": {"a": 3.245, "c": 25.895}, "sites": [["Mg", "1a", 0, 0, 0], ["Mg", "1a", 0, 0, 0.1993], ["Zn", "1a", 0, 0, 0.3981], ["Zn", "1a", 0, 0, 0.5985], ["Zn", "1a", 0, 0, 0.799], ["Zn", "1b", "1/3", "2/3", 0.0984], ["Zn", "1b", "1/3", "2/3", 0.2978], ["Zn", "1b", "1/3", "2/3", 0.4983], ["Zn", "1b", "1/3", "2/3", 0.6988], ["Zn", "1b", "1/3", "2/3", 0.8992], ["O", "1a", 0, 0, 0.1229], ["O", "1a", 0, 0, 0.3215], ["O", "1a", 0, 0, 0.522], ["O", "1a", 0, 0, 0.7224], ["O", "1a", 0, 0, 0.9235], ["O", "1b", "1/3", "2/3", 0.0221], ["O", "1b", "1/3", "2/3", 0.2214], ["O", "1b", "1/3", "2/3", 0.4218], ["O", "1b", "1/3", "2/3", 0.6222], ["O", "1b", "1/3", "2/3", 0.8227]], "relaxed_in": "r²SCAN", "starting_structure": "a calculated one from the Materials Project"}, "values": {"host_band_gap_eV": 2.73, "p_type_limit_above_valence_band_eV": 0.07, "n_type_limit_below_conduction_band_eV": null, "growth_for_these_limits": "the best for each doping", "are_only_lower_bounds": true}, "ground_state": {"method": "r²SCAN", "program": "our DFT code", "energy_above_hull_meV_per_atom": 22, "magnetic_order": "none"}, "notes_on_the_results": {"notes": ["Aligned by the mean electrostatic potential, HSE06's valence-band top lies 0.92 eV below r²SCAN's, and its conduction-band bottom 0.35 eV above r²SCAN's, whose gap is 1.45 eV with the supercell's settings. The chemical potentials are bounded by the crystal's competing phases, calculated in our DFT code with r²SCAN at 0 K, and by O₂ at 1000 K and 1 bar, with free energies from CODATA and the NIST-JANAF tables. Any lower form of its own formula is ignored. These energies put the crystal 22 meV per atom above its competing phases of other formulas, which is within the functional's error, so it is taken as level with them, which narrows the chemical potentials' range or fixes them.", "p-type limit: 0.07 eV, counted from the valence-band top into the gap. With the Fermi level there, the O vacancy (2+) costs nothing. This is with chemical potentials, counted from the elements at 0 K, of −4.85 eV for Mg, −2.17 eV for Zn and −1.10 eV for O, in equilibrium with O₂ gas at 1000 K and 1 bar, solid MgO from the Materials Project and solid ZnO from the Materials Project.", "In that growth, with the Fermi level at the valence-band top, the formation energies, in the order in which the donors would pin it, are −0.15 eV for the O vacancy (2+), 0.61 eV for interstitial Zn (2+), 0.66 eV for interstitial Mg (2+), 1.76 eV for Mg on O (4+), 2.98 eV for Mg on O (3+, spin 1/2), 2.64 eV for Zn on O (2+), 1.62 eV for the O vacancy (+, spin 1/2), 3.95 eV for Mg on O (2+), 3.36 eV for interstitial Zn (+, spin 1/2), 3.53 eV for interstitial Mg (+, spin 1/2) and 5.78 eV for Zn on O (+, spin 1/2). Around the O vacancy (2+), its 4 nearest Zn (at first 1.97 Å away) move about 0.45 Å outwards.", "n-type limit: not settled, since a calculation gave no energy for interstitial O (2−), which might pin first. The structures that did settle put it at −1.53 eV or more, counted from the conduction-band bottom into the gap. Only with the Fermi level at that value would the Mg vacancy (2−) cost nothing. This is with chemical potentials, counted from the elements at 0 K, of −2.67 eV for Mg, 0.00 eV for Zn and −3.27 eV for O, in equilibrium with elemental Zn, solid MgO from the Materials Project and solid ZnO from the Materials Project.", "In that growth, with the Fermi level at the conduction-band bottom, the formation energies, in the order in which the acceptors would pin it, are 3.07 eV for the Mg vacancy (2−), 3.10 eV for the Zn vacancy (2−), 7.90 eV for O on Zn (2−), 4.24 eV for the Zn vacancy (−, spin 1/2), 4.47 eV for the Mg vacancy (−, spin 1/2) and 8.48 eV for O on Zn (−, spin 1/2). Around the Mg vacancy (2−), its 4 nearest O (at first 1.96 Å away) move by 0.2 to 0.7 Å outwards.", "HSE06 often falls short in a gap this wide. DD-RSH-CAM, a hybrid whose exact exchange follows the crystal's screening in r²SCAN, puts the band edges 4.4 eV apart, by our DFT code and without spin–orbit coupling. In oxides that is often 0.5 eV or more too wide. With its edges in place of HSE06's, the same defects would give a p-type limit of 1.42 eV. In our tests on four oxides and nitrides, published n-type limits lay within about 0.2 eV of DD-RSH-CAM's, and three p-type ones between the two hybrids'.", "O on Mg (2+), O on Mg (+), O on Zn (2+), Zn on O (4+) and Zn on O (3+) are left out, since each doesn't hold that charge here, and takes electrons from the valence band or from distant atoms. O on Mg (4−), O on Mg (3−), O on Zn (4−), O on Zn (3−), Mg on O (2−), Mg on O (−), Zn on O (2−) and Zn on O (−) are left out, since each doesn't hold that charge here, and gives electrons to the conduction band or to distant atoms. O on Zn (+) and O on Mg (2−) are left out, since each gave no energy, so a limit may in truth lie deeper in the gap. Whether a defect holds a charge was tested only in PBEsol or r²SCAN, so a state that is left out might be held with the Fermi level between r²SCAN's band edge and HSE06's. The p-type limit lies beyond r²SCAN's own band edge, so such a state could pin the Fermi level sooner. One of the runs for each of O on Mg (2+), O on Zn (2+), Mg on O (4+), Zn on O (2+), Zn on O (4+) and O on Zn (2−) gave no usable energy, so a cheaper form may have been missed. A hole or an electron in a wide orbital that is made of a band's own states is taken to move with that band's edge from r²SCAN to HSE06. The formation energies above include that change, which is 0.35 eV for interstitial Mg (+, spin 1/2), 0.35 eV for interstitial Zn (+, spin 1/2) and 0.35 eV for Zn on O (+, spin 1/2)."]}, "run_times": {"this_property": ["Our DFT code, r²SCAN single point (20 atoms, 49 k-points): 9 s on 4 vCPUs (AMD EPYC).", "Our DFT code, HSE06 single point (20 atoms, 144 k-points): 2.2 min on 16 vCPUs (AMD EPYC).", "Our DFT code, r²SCAN single point with band energies (20 atoms, 144 k-points, bands at 4 k-points): 19 s on 4 vCPUs (AMD EPYC).", "Our DFT code, r²SCAN DFPT Γ-point phonons, permittivity and Born charges with their ground state (20 atoms, 144 k-points, further k-points of its own for the field's response): 92 s on 16 vCPUs (AMD EPYC).", "pydefect, finite-size charge corrections, 93 runs: 2 to 5 s each on 4 vCPUs, summing to 5.0 min.", "Our DFT code, r²SCAN DFPT permittivity and Born charges with their ground state (20 atoms, 144 k-points, further k-points of its own for the field's response): 56 s on 16 vCPUs (AMD EPYC).", "Our DFT code, RPA@r²SCAN dielectric matrix at one q-point with its ground state (20 atoms, 9 k-points, 985 empty bands, 150 eV screening cutoff): 44 s on 16 vCPUs (AMD EPYC).", "Our DFT code, DD-RSH-CAM single point (20 atoms, 144 k-points): 3.5 min on 16 vCPUs (Intel Xeon).", "Its runs, timed or not, include those on the perfect crystal, and any on an element, but not those behind its hull of competing phases."]}}